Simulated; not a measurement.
{"formula": "Na2MgThS4", "space_group": "P2/m", "property": "orbital make-up of the electronic states", "method": {"name": "r²SCAN, with Löwdin's projections of the states", "program": "our DFT code", "known_error": "In our tests on 61 crystals, our DFT code and VASP agreed within 0.05 eV on a centre and 1 point on a share nine times in ten, but another choice of orbitals often changes a share by 10 to 60% of itself, and typically moves a centre by 0.1 eV, or by 0.3 for an early metal's d and 0.7 for a metal's p."}, "notes": ["Our DFT code projects the states on free atoms' orbitals, made orthogonal by Löwdin's method, and our own script averages over energy, so counts and shares are approximate.", "A shell's centre is the mean energy of the middle 80% of its filled states, over all its element's atoms, and its marks are the means around their 10% and 90% points. Its count includes its share of the bonds, so a formally empty shell has one too.", "Energies are from the valence-band top, and states are counted down to −12 eV, or −17 for Th 6d and S 3p. A shell may have gaps between its marks, so its centre is a mean and needn't be a level. Weight in a distant band can pull a mark far out, and the centre too.", "The shares of the highest filled and the lowest empty state are means over any states that are degenerate with them. Those within 0.3 eV can differ, since a flatter band nearby can outweigh that state.", "In reality the 5f states of Th are much changed by spin–orbit coupling and by correlation, which are left out, so their figures are only a rough guide.", "The rest of the states lies in shells that aren't named, such as most elements' outer s, or in no orbital, as between the atoms. Most metals' empty p shells aren't projected on, so their neighbours' counts and shares take in part of that weight.", "The d shell of Th is wide enough to take in part of the neighbours' states, so its weight in the filled states can be too high.", "The f shell of Th is empty in the free atom, so its count is mixed in from other states, and its weight in the filled states depends much on the projection.", "r²SCAN puts the empty f levels of Th too low, so their share of the lowest empty states can be too high.", "These states are calculated without spin–orbit coupling, which would split Th 5f and Th 6d.", "The remaining notes are on the crystal's structure and ground state.", "The gap in r²SCAN is typically 20 to 30% too narrow, by our tests."], "structure": {"cell": {"a": 6.741, "b": 4.034, "c": 7.019, "beta": 108.99}, "sites": [["Na", "1a", 0, 0, 0], ["Na", "1e", 0.5, 0.5, 0], ["Mg", "1f", 0, 0.5, 0.5], ["Th", "1g", 0.5, 0, 0.5], ["S", "2m", 0.231, 0, 0.721], ["S", "2n", 0.249, 0.5, 0.267]], "relaxed_in": "r²SCAN", "starting_structure": "a calculated one from the Alexandria database"}, "values": {"filled_shells": {"Th 6d": {"electrons_per_atom": 2.3, "centre_eV": null, "lower_mark_eV": null, "upper_mark_eV": -1.1}, "Th 5f": {"electrons_per_atom": 0.7, "centre_eV": -1.03, "lower_mark_eV": -4.5, "upper_mark_eV": -0.2}, "S 3p": {"electrons_per_atom": 5.0, "centre_eV": -1.43, "lower_mark_eV": -2.9, "upper_mark_eV": -0.3}}, "shares_within_0.3_eV_of_the_valence_band_top_percent": {"S 3p": 90, "Th 5f": 5, "Th 6d": 1, "the rest": 3}, "shares_within_0.3_eV_of_the_conduction_band_bottom_percent": {"Th 6d": 71, "S 3p": 11, "Th 5f": 6, "the rest": 11}, "shares_of_the_highest_filled_state_percent": {"S 3p": 95, "Th 5f": 3, "the rest": 2}, "shares_of_the_lowest_empty_state_percent": {"Th 6d": 76, "S 3p": 11, "the rest": 13}}, "ground_state": {"method": "r²SCAN", "program": "our DFT code", "energy_above_hull_meV_per_atom": 40, "magnetic_order": "none"}, "notes_on_the_results": {"notes": ["Part of Th 6d lies far down, among the s bands, which pull its lower mark down to −11.3 eV, and can pull its centre too, which comes out at −3.50 eV, so neither is given as a value."]}, "run_times": {"this_property": ["Our DFT code, r²SCAN single point with density of states (8 atoms, 96 k-points, 1,134-point k-mesh for the density of states): 22 s on 16 vCPUs (Intel Xeon)."]}}